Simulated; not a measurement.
{"formula": "C18H20CoN4O6", "space_group": "P-1", "property": "orbital make-up of the electronic states", "method": {"name": "r²SCAN+rVV10, with Löwdin's projections of the states", "program": "our DFT code", "known_error": "In our tests on 61 crystals, our DFT code and VASP agreed within 0.05 eV on a centre and 1 point on a share nine times in ten, but another choice of orbitals often changes a share by 10 to 60% of itself, and typically moves a centre by 0.1 eV, or by 0.3 for an early metal's d and 0.7 for a metal's p."}, "notes": ["Our DFT code projects the states on free atoms' orbitals, made orthogonal by Löwdin's method, and our own script averages over energy, so counts and shares are approximate.", "A shell's centre is the mean energy of the middle 80% of its filled states, over all its element's atoms, and its marks are the means around their 10% and 90% points. Its count includes its share of the bonds, so a formally empty shell has one too.", "Energies are from the valence-band top, and states are counted down to −12 eV. A shell may have gaps between its marks, so its centre is a mean and needn't be a level. Weight in a distant band can pull a mark far out, and the centre too.", "The shares of the highest filled and the lowest empty state are means over any states that are degenerate with them. Those within 0.3 eV can differ, since a flatter band nearby can outweigh that state.", "The rest of the states lies in shells that aren't named, such as most elements' outer s, or in no orbital, as between the atoms. Most metals' empty p shells aren't projected on, so their neighbours' counts and shares take in part of that weight.", "The remaining notes are on the crystal's structure and ground state.", "Without a U, the gap in r²SCAN+rVV10 of a compound with moments on an open d shell can be several times too narrow.", "r²SCAN+rVV10 can choose the wrong magnetic order, or give one to a crystal that really has none."], "caution": "Some of these results are doubtful; see the notes after them.", "values": {"filled_shells": {"N 2p": {"electrons_per_atom": 3.6, "centre_eV": -6.35, "lower_mark_eV": -11.4, "upper_mark_eV": -2.5}, "H 1s": {"electrons_per_atom": 0.6, "centre_eV": -7.12, "lower_mark_eV": -10.4, "upper_mark_eV": -4.3}, "Co 3d": {"electrons_per_atom": 7.2, "centre_eV": -1.78, "lower_mark_eV": -5.0, "upper_mark_eV": -0.1}, "C 2p": {"electrons_per_atom": 2.6, "centre_eV": -5.88, "lower_mark_eV": -9.7, "upper_mark_eV": -2.0}, "O 2p": {"electrons_per_atom": 4.8, "centre_eV": -5.07, "lower_mark_eV": -9.1, "upper_mark_eV": -2.4}}, "shares_within_0.3_eV_of_the_valence_band_top_percent": {"Co 3d": 91, "O 2p": 4, "C 2p": 3, "N 2p": 1, "the rest": 1}, "shares_within_0.3_eV_of_the_conduction_band_bottom_percent": {"Co 3d": 88, "C 2p": 7, "O 2p": 3, "N 2p": 1, "the rest": 1}, "shares_of_the_highest_filled_state_percent": {"Co 3d": 88, "C 2p": 5, "O 2p": 4, "N 2p": 2, "the rest": 1}, "shares_of_the_lowest_empty_state_percent": {"Co 3d": 88, "C 2p": 7, "O 2p": 3, "N 2p": 1, "the rest": 1}, "other_spins_edge_below_the_valence_band_top_eV": 0.32, "other_spins_edge_above_the_conduction_band_bottom_eV": 0.86, "top_and_bottom_have_opposite_spins": false}, "structure": {"cell": {"a": 6.878, "b": 8.55, "c": 8.764, "alpha": 101.4, "beta": 113.14, "gamma": 103.94}, "sites": [["N", "2i", 0.1297, 0.9864, 0.2542], ["N", "2i", 0.2664, 0.0654, 0.5445], ["H", "2i", 0.0682, 0.6479, 0.0715], ["H", "2i", 0.1678, 0.4479, 0.2355], ["H", "2i", 0.1806, 0.2349, 0.4011], ["H", "2i", 0.2781, 0.9775, 0.9033], ["H", "2i", 0.3231, 0.5389, 0.5578], ["H", "2i", 0.3142, 0.8452, 1.0019], ["H", "2i", 0.3213, 0.1374, 0.6714], ["H", "2i", 0.3015, 0.5189, 0.8538], ["H", "2i", 0.3829, 0.8296, 0.7271], ["H", "2i", 0.4781, 0.5395, 0.1698], ["Co", "1a", 0, 0, 0], ["C", "2i", 0.1348, 0.6863, 0.2129], ["C", "2i", 0.1668, 0.8498, 0.3082], ["C", "2i", 0.1901, 0.5758, 0.3056], ["C", "2i", 0.1911, 0.1107, 0.3988], ["C", "2i", 0.2537, 0.8987, 0.4922], ["C", "2i", 0.2775, 0.6271, 0.489], ["C", "2i", 0.3116, 0.7895, 0.5857], ["C", "2i", 0.3798, 0.2798, 0.0179], ["C", "2i", 0.4802, 0.5332, 0.9222], ["O", "2i", 0.1961, 0.8776, 0.9235], ["O", "2i", 0.2492, 0.2369, 0.0818], ["O", "2i", 0.4052, 0.1758, 0.9074]], "relaxed_in": "r²SCAN+rVV10", "starting_structure": "a measured one from the Crystallography Open Database"}, "ground_state": {"method": "r²SCAN+rVV10", "program": "our DFT code", "energy_above_hull_meV_per_atom": 137, "magnetic_order": "ferromagnetic", "kind_of_order_is_decided_in_this_method": false}, "notes_on_the_results": {"notes": ["What a shell has below the lowest energy that is counted, as in the 2s bands of N, O and F, is left out, so its count can be short. That limit may run through a band here, so the marks and centres of N 2p and H 1s may depend on it.", "The remaining notes are on the crystal's structure and ground state.", "The magnetic order is undecided, since the lowest states are too close to rank with confidence."]}, "run_times": {"this_property": ["Our DFT code, r²SCAN+rVV10 single point with density of states (49 atoms, 4×4×4 k-mesh, 504-point k-mesh for the density of states, spin-polarised): 4.5 min on 16 vCPUs (AMD EPYC)."]}}